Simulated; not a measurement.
{"formula": "ZnP2O6", "space_group": "Cc", "property": "electronic permittivity and Born charges", "method": {"name": "HSE06 perturbation theory, with the ions held, on the structure from r²SCAN", "program": "dft", "known_error": "In our tests of HSE06 on 19 crystals without moments, the electronic permittivity was typically 2% from the measured one, and at worst 35% too low."}, "notes": ["The indices and the reflectance, at normal incidence, hold well below the gap and above the vibrations, and the polarisability is by Clausius and Mossotti's relation. A single permittivity is a mean over directions, and the single index and the reflectance follow from the mean electronic permittivity. The principal indices are listed lowest first, and the birefringence is their spread.", "Tensors have x along a and y in the plane of a and b, and a Born tensor is that of the atom at its site's listed position, with a row for each direction of the field. An element's sites are numbered in the structure's order.", "The structure's stability wasn't tested in HSE06.", "The remaining notes are on the crystal's structure and ground state.", "A real form can lie above another if it is made at high pressure or temperature. DFT can also misrank two forms, as r²SCAN puts rutile above anatase, and hcp Co above bcc.", "The gap in r²SCAN is typically 20 to 30% too narrow, by our tests."], "caution": "The crystal's structure or ground state is in some doubt; see the notes after the results.", "values": {"electronic_permittivity": 2.41, "refractive_index": 1.55, "principal_refractive_indices": [1.55, 1.554, 1.557], "birefringence": 0.006, "reflectance_below_the_gap": 0.047, "electronic_polarisability_Å3_per_formula_unit": 9.12, "electronic_permittivity_tensor": [[2.42, 0, 0], [0, 2.42, 0], [0, 0, 2.4]], "born_charges_e": [{"site": "Zn1", "mean": 2.34, "tensor": [[2.46, 0.05, 0.14], [0.11, 2.42, -0.24], [0.25, -0.09, 2.13]]}, {"site": "Zn2", "mean": 2.3, "tensor": [[2.42, -0.1, -0.22], [0.13, 2.43, 0.08], [-0.07, 0.27, 2.04]]}, {"site": "P1", "mean": 3.69, "tensor": [[3.73, -0.09, 0.12], [0.27, 3.65, 0.48], [0.42, 0.14, 3.68]]}, {"site": "P2", "mean": 3.64, "tensor": [[3.48, 0.27, 0.12], [-0.34, 3.53, 0.05], [-0.43, -0.53, 3.91]]}, {"site": "P3", "mean": 3.63, "tensor": [[3.63, -0.15, -0.49], [-0.26, 3.65, 0.13], [-0.14, 0.42, 3.62]]}, {"site": "P4", "mean": 3.63, "tensor": [[3.52, 0.25, 0.52], [0.12, 3.5, 0.59], [-0.12, -0.23, 3.86]]}, {"site": "O1", "mean": -1.72, "tensor": [[-2.2, -0.08, 1.01], [-0.13, -0.93, -0.07], [1.17, -0.08, -2.04]]}, {"site": "O2", "mean": -1.74, "tensor": [[-1.9, 0.12, -1.19], [0.06, -1.09, 0.03], [-1.23, -0.01, -2.22]]}, {"site": "O3", "mean": -1.5, "tensor": [[-1.13, -0.29, 0.01], [-0.4, -2.33, 0.01], [-0.04, -0.03, -1.05]]}, {"site": "O4", "mean": -1.78, "tensor": [[-0.89, 0.01, 0.03], [-0.11, -2.44, -1.13], [0.04, -1.3, -2.01]]}, {"site": "O5", "mean": -1.52, "tensor": [[-1.09, -0.07, -0.01], [-0.03, -1.65, -0.77], [0, -0.63, -1.81]]}, {"site": "O6", "mean": -1.51, "tensor": [[-2.42, 0.27, 0.03], [0.26, -1.06, -0.01], [0.05, -0.07, -1.04]]}, {"site": "O7", "mean": -1.56, "tensor": [[-2.12, -0.43, 0.32], [-0.34, -1.11, -0.01], [0.46, 0.07, -1.44]]}, {"site": "O8", "mean": -1.54, "tensor": [[-1.73, 0.06, -0.82], [0.2, -1.03, 0.09], [-0.68, 0.09, -1.85]]}, {"site": "O9", "mean": -1.54, "tensor": [[-2.48, -0.29, 0.36], [-0.29, -1.09, 0], [0.16, 0.03, -1.06]]}, {"site": "O10", "mean": -1.55, "tensor": [[-1.08, -0.33, 0.01], [-0.36, -2.14, 0.32], [0.07, 0.47, -1.44]]}, {"site": "O11", "mean": -1.53, "tensor": [[-1.13, -0.35, -0.03], [-0.43, -2.39, -0.35], [-0.06, -0.17, -1.07]]}, {"site": "O12", "mean": -1.74, "tensor": [[-1.06, -0.03, 0.09], [-0.02, -1.93, -1.17], [0.13, -1.22, -2.23]]}]}, "measured": ["Measured on Zn(PO3)2 (amorphous): refractive index 1.526 (at 546.06 nm, melt-quenched glass).", "Measured on Zn(PO3)2 (amorphous): refractive index 1.526 (at 546.1 nm)."], "structure": {"cell": {"a": 7.658, "b": 7.628, "c": 16.346, "beta": 92.07}, "sites": [["Zn", "4a", 0, 0.0993, 0], ["Zn", "4a", 0.0896, 0.1937, 0.2155], ["P", "4a", 0.176, 0.2105, 0.7435], ["P", "4a", 0.1893, 0.4806, 0.3554], ["P", "4a", 0.4108, 0.0176, 0.9727], ["P", "4a", 0.4153, 0.2705, 0.108], ["O", "4a", 0.0016, 0.4328, 0.3895], ["O", "4a", 0.0361, 0.3027, 0.6817], ["O", "4a", 0.1177, 0.0316, 0.7657], ["O", "4a", 0.1542, 0.3242, 0.8235], ["O", "4a", 0.2195, 0.3607, 0.2857], ["O", "4a", 0.2204, 0.0371, 0.9563], ["O", "4a", 0.2331, 0.2084, 0.1201], ["O", "4a", 0.3212, 0.4926, 0.4238], ["O", "4a", 0.3515, 0.2314, 0.7088], ["O", "4a", 0.4501, 0.4618, 0.0974], ["O", "4a", 0.478, 0.1515, 0.506], ["O", "4a", 0.4881, 0.1711, 0.0307]], "relaxed_in": "r²SCAN", "starting_structure": "a measured one from the Crystallography Open Database"}, "ground_state": {"method": "r²SCAN", "program": "dft", "energy_above_hull_meV_per_atom": 15, "magnetic_order": "none"}, "notes_on_the_results": {"notes": ["The remaining notes are on the crystal's structure and ground state.", "The crystal lies 15 meV per atom above another structure of this formula, a measured one (COD 1007095) in space group C2/c."]}, "run_times": {"this_property": ["HSE06 single point (36 atoms, 9 k-points): 19 s on 16 vCPUs (AMD EPYC).", "HSE06 DFPT permittivity and Born charges with their ground state (36 atoms, 9 k-points, further k-points of its own for the field's response): 58 s on 32 vCPUs (AMD EPYC).", "Together these used 36 vCPU-minutes."]}}